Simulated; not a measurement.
{"formula": "Ca3Ga4Ge4", "space_group": "Immm", "property": "orbital make-up of the electronic states", "method": {"name": "r²SCAN, with Löwdin's projections of the states", "program": "our DFT code", "known_error": "In our tests on 61 crystals, our DFT code and VASP agreed within 0.05 eV on a centre and 1 point on a share nine times in ten, but another choice of orbitals often changes a share by 10 to 60% of itself, and typically moves a centre by 0.1 eV, or by 0.3 for an early metal's d and 0.7 for a metal's p."}, "notes": ["Our DFT code projects the states on free atoms' orbitals, made orthogonal by Löwdin's method, and our own script averages over energy, so counts and shares are approximate.", "A shell's centre is the mean energy of the middle 80% of its filled states, over all its element's atoms, and its marks are the means around their 10% and 90% points. Its count includes its share of the bonds, so a formally empty shell has one too.", "Energies are from the Fermi level, and states are counted down to −17 eV. A shell may have gaps between its marks, so its centre is a mean and needn't be a level. Weight in a distant band can pull a mark far out, and the centre too.", "Densities of states are of both spins, and are converged to about 5%, except beside narrow peaks and in dips. Those at the Fermi level are averaged over about 0.1 eV, so beside a steep edge they take in its tail.", "The rest of the states lies in shells that aren't named, such as most elements' outer s, or in no orbital, as between the atoms. Most metals' empty p shells aren't projected on, so their neighbours' counts and shares take in part of that weight.", "The empty d shell of Ca is projected on for the shares, and not for the counts.", "The d shell of Ca is wide enough to take in part of the neighbours' states, so its weight at the Fermi level can be too high."], "structure": {"cell": {"a": 4.682, "b": 6.947, "c": 14.455}, "sites": [["Ca", "2a", 0, 0, 0], ["Ca", "4j", 0.5, 0, 0.3767], ["Ga", "8l", 0, 0.3034, 0.3287], ["Ge", "4h", 0, 0.1867, 0.5], ["Ge", "4i", 0, 0, 0.2138]], "relaxed_in": "r²SCAN", "starting_structure": "a calculated one from the Alexandria database"}, "values": {"filled_shells": {"Ga 4s": {"electrons_per_atom": 1.3, "centre_eV": -6.1, "lower_mark_eV": -10.6, "upper_mark_eV": -0.9}, "Ga 4p": {"electrons_per_atom": 2.1, "centre_eV": -4.27, "lower_mark_eV": -9.9, "upper_mark_eV": -0.9}, "Ge 4s": {"electrons_per_atom": 1.5, "centre_eV": -8.43, "lower_mark_eV": -10.9, "upper_mark_eV": -2.5}, "Ge 4p": {"electrons_per_atom": 3.1, "centre_eV": -3.15, "lower_mark_eV": -7.2, "upper_mark_eV": -0.9}}, "states_at_the_fermi_level_per_eV_per_atom": 0.29, "mean_states_per_eV_per_atom_in_ranges_from_the_fermi_level": {"−1.5 to 0 eV": 0.34, "−0.3 to 0 eV": 0.31, "0 to 0.3 eV": 0.25, "0 to 1.5 eV": 0.43}, "shares_at_the_fermi_level_percent": {"Ga 4p": 26, "Ge 4p": 26, "Ca 3d": 18, "Ga 4s": 17, "Ge 4s": 8, "the rest": 5}, "states_at_the_fermi_level_per_eV_per_atom_of_its_element": {"Ca 3d": 0.19, "Ga 4s": 0.13, "Ga 4p": 0.21, "Ge 4s": 0.062, "Ge 4p": 0.2}}, "ground_state": {"method": "r²SCAN", "program": "our DFT code", "energy_above_hull_meV_per_atom": 134, "magnetic_order": "none"}, "notes_on_the_results": {"notes": ["Within 1.5 eV of the Fermi level the density of states, per eV and atom and averaged over about 0.1 eV, is highest (0.62) at +0.90 eV. Within 1.5 eV of the Fermi level it is lowest (0.24) at +0.15 eV."]}, "run_times": {"this_property": ["Our DFT code, r²SCAN single point with density of states, 2 runs (11 atoms, 8×8×8 k-mesh, 15×15×15 k-mesh for the density of states): 76 to 95 s each on 16 vCPUs (Intel Xeon).", "Of these, the runs added for the analysis of the shells (methods run: r²SCAN) used 20 vCPU-minutes.", "Of these, the runs added for the analysis of the Fermi level (methods run: r²SCAN) used 25 vCPU-minutes.", "A calculation may also rest on runs that weren't added for it."]}}